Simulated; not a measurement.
{"property": "capture of carriers at a defect's level", "host": "bixbyite In₂O₃", "formula": "In2O3", "space_group": "Ia-3", "defect": "Au on a site of In", "symbol": "Au_In", "level": "(+2/+1)", "lies_on": "site 1 of In's 2 kinds (6 O at a mean 2.18 Å in the crystal)", "series": ["Capture at the levels of Au_In in bixbyite In₂O₃", "Capture at the (+2/+1) level of Au_In in bixbyite In₂O₃, alone and with a neighbouring defect", "Capture at the (+2/+1) level of defects on a site of In in bixbyite In₂O₃", "Capture at the (+2/+1) level of Au on a cation's site, in several hosts"], "method": "Every value is calculated by DFT, and not measured, in our plane-wave PAW DFT code. Each is under its method's name: the screened hybrid HSE06; DD-r²SCAN, which is r²SCAN with a share of 1/ε∞ = 0.232 of unscreened exact exchange; the middle-range hybrid HISS; or plain r²SCAN, whose gap is too narrow. The cell has 160 sites, on r²SCAN's lattice, with one mean-value k-point and smooth cutoffs centred on 510 eV (HSE06 and HISS) and 540 eV (DD-r²SCAN and r²SCAN). Each charge's start came from a search of many sites, shapes and spins in r²SCAN and HSE06. HSE06 relaxed those starts. To find two states that a downhill path joins, one charge's structure is then given the other charge and relaxed. Each method relaxed both states at those spins, and followed each along the line through the minima, with closed shells kept unpolarised. Lower electronic states were searched for at both minima's structures, and not at the other points. The points take a looser SCF tolerance than the default, which moved a test's energy by under 0.2 meV. Where the carrier leaves its orbital on the defect, the difference of the two curves is extended as a straight line. Levels have Kumagai and Oba's correction (Phys. Rev. B 89, 195205), and count from that method's own band edges. The ions beyond the cell are added, as a second vibration that a point charge displaces, to the relaxation energies, Huang–Rhys factors, light, barriers and cross-sections. Cross-sections follow Alkauskas, Yan and Van de Walle (Phys. Rev. B 90, 075202), on each method's anharmonic curves. All take HSE06's electron–phonon coupling with the bands within 26 meV of the edge, uncorrected for the cell's charge, and a point charge's Sommerfeld factor at HSE06's harmonic mean mass. That analysis is by our own code. There is no spin–orbit coupling, dispersion term, vibrational entropy or narrowing of the gap by vibrations.", "lab_check": {"result": "This kind missed most of the marks that were set before it was compared with measurements. Only its levels passed. The figures are HSE06's, mostly for Si, Ge and GaN, and no gate oxide or silicon nitride was checked.", "levels": "Passed in HSE06 and DD-r²SCAN, and missed in the other two. 55 of 57 were found, and missed by 0.13 eV on average (10% of the gap), and by up to 0.67. DD-r²SCAN's missed by 0.13, HISS's by 0.18 and r²SCAN's by 0.28. Differences within a host missed by 0.14 eV, which is 90% of their mean size, though those over 0.2 eV had the right sign in 93% of pairs. The only three in oxides (Ga₂O₃ and ZnO) were all about 0.4 eV too shallow (34 to 71% of their depth). HSE06's gaps of GaN and AlN are 8% too narrow, and the other hybrids' 5 to 16% too wide. Oxides' gaps may be further off.", "relaxation_energies": "Missed. 20 were too large by 0.17 eV on average (53% of the measured mean), as an offset and not a factor, and the other hybrids' were larger still. In GaN about 0.07 eV of that comes from how the measured ones are defined. Changes within a host were good to 28%, and those over 0.1 eV had the right sign in 96% of pairs. Ten phonon energies were 37% too low, largely as they leave out the ions beyond the cell.", "light": "Missed. All 16 energies were too low, by 0.45 eV on average (17%; DD-r²SCAN's missed by 12% and HISS's by 11%) and by up to 1.3 in ZnO, though changes over 0.2 eV within a host all had the right sign. Ten widths in GaN were within 11% on average, but their order was unreliable.", "cross_sections": "Missed badly. 30 of 44 got a value. The 16 that release under three times their relaxation energy were off by a median factor of 10, and by up to 10⁵. The other 14 were off by a median factor of about 6,000, and by up to 10¹⁰ or more, nearly all too low, as were all 7 at attractive centres.", "barriers": "Missed. The cross-sections' own had a value for only 11, which missed by 0.02 eV on average, or as much as their size. Of the 16 classical barriers on the curves, 8 were under 0.1 eV, and the rest were 0.12 to 2.3 eV. So a high barrier or a small cross-section here doesn't show that the real capture is slow."}, "known_error": "A random sample, of 69 levels of 25 defects, was repeated in HSE06 in a cell about twice as large, at one k-point. In gaps over 2 eV the levels moved by 0.3% of the gap on average, the relaxation energies by 1.5% of their mean and the barriers by 5% of theirs. In narrower gaps those were 1.3%, 7% and 27%, the last mostly in a few cases. Cross-sections typically moved under twofold, but at worst by over 10⁵ (in Ge). By the later, fuller set of those repeats, about one in nine distances between the minima, and one in seven Huang–Rhys factors, moved by 10% or more. Searching 26 crossings in all coordinates changed their barriers by about 20% of their mean, and lowered 5 by over 0.1 eV. In a small cell, VASP's HSE06 repeated 172 sums of the two relaxation energies to 0.3% of their mean in the wider gaps, and to 0.5% in the narrower. In one more it ended in another electronic state, and was 55% higher. A barrier that rests on an extended curve is rough. Searching 47 defects again, with three times the random moves, found a state that was over 0.1 eV lower at 5 of their 154 stable charges (3%), all in oxides.", "definitions": "Q is the mass-weighted distance along the straight line from the higher charge's minimum (x = 0) to the lower's (x = 1). A charge's relaxation energy is its energy at the other's structure above its own minimum. Its phonon energy is from the cell's curvature along Q about that minimum, and its Huang–Rhys factor counts the phonons in its relaxation. A barrier on the curves is the least classical energy at which the two states meet, with the carrier at its band's edge. Tunnelling or a crossing off the line can make a real activation energy far lower, and a repulsive centre's field adds to it. Marcus's is (released − λ)²/4λ, for the mean relaxation energy λ, where the two are within twofold. A capture is inverted if it releases more than the final charge's relaxation energy. Light's energies are vertical ones, between the level and that band's edge. They're given where they lie in the gap and both charges keep the carrier on the defect, and don't show that it glows. A width is at half height, for a Gaussian. It takes one vibration along the line for all those in the cell, and so is narrower than they would give wherever soft and stiff ones both take part. A cross-section is for direct capture by many phonons alone, into one final structure, and is the coefficient over √(3kT/m), with the density-of-states mass. It leaves out capture through excited or hydrogen-like states, other vibrations, Auger capture and light, so a real one can be far larger. The carrier is taken to be in its band, though many oxides trap holes by themselves. A host's atom between the sites, with an empty site beside it, has sometimes just swung aside by about 1 Å, with its bonds whole. A small v is a vacancy.", "notes_with_values_in_HSE06_unless_they_name_another_method": ["In this host HSE06 traps a hole with no defect, about 0.12 eV from its band's edge. So a defect binds one only by as much as its level is deeper than that.", "Some of these results are doubtful; see the notes after them."], "band_gap_eV": {"HSE06": 2.6, "DD-r²SCAN": 3.52, "HISS": 3.55, "r²SCAN": 1.67}, "level_above_valence_band_eV": {"HSE06": 1.44, "DD-r²SCAN": 1.79, "HISS": 1.81, "r²SCAN": 0.83}, "distance_between_the_minima_u½Å": {"HSE06": 2.28, "DD-r²SCAN": 2.3, "HISS": 2.33, "r²SCAN": 2.21}, "longest_move_of_an_atom_Å": {"HSE06": 0.27, "DD-r²SCAN": 0.27, "HISS": 0.28, "r²SCAN": 0.26}, "part_of_each_relaxation_energy_from_ions_beyond_the_cell_eV": 0.22, "states": [{"charge": 2, "net_spin_μB": 0, "structure_in_HSE06": "One Au lies on a 6-fold site of In, with 6 O at 2.01 Å.", "relaxation_energy_eV": {"HSE06": 1.3, "DD-r²SCAN": 1.36, "HISS": 1.48, "r²SCAN": 1.06}, "phonon_energy_meV": {"HSE06": 50, "DD-r²SCAN": 50, "HISS": 52, "r²SCAN": 46}, "Huang_Rhys_factor": {"HSE06": 25.0, "DD-r²SCAN": 26.0, "HISS": 27.0, "r²SCAN": 21.0}}, {"charge": 1, "net_spin_μB": 1, "structure_in_HSE06": "One Au lies on a 6-fold site of In, with 6 O at 2.03 to 2.27 Å.", "relaxation_is_a_rough_one_from_an_extended_curve_in": "r²SCAN", "relaxation_energy_eV": {"HSE06": 1.29, "DD-r²SCAN": 1.36, "HISS": 1.47, "r²SCAN": 1.11}, "phonon_energy_meV": {"HSE06": 37, "DD-r²SCAN": 38, "HISS": 39, "r²SCAN": 35}, "Huang_Rhys_factor": {"HSE06": 32.0, "DD-r²SCAN": 33.0, "HISS": 35.0, "r²SCAN": 28.0}}], "electron_capture": {"reaction": "Au_In(+2) + e⁻ → Au_In(+1)", "centre": "attractive", "energy_released_eV": {"HSE06": 1.17, "DD-r²SCAN": 1.73, "HISS": 1.74, "r²SCAN": 0.84}, "barrier_rests_on_an_extended_curve_in": "HSE06, DD-r²SCAN, HISS and r²SCAN", "barrier_on_the_curves_eV": {"HSE06": 0.0, "DD-r²SCAN": 0.03, "HISS": 0.02, "r²SCAN": 0.02}, "Marcus's_barrier_eV": {"HSE06": 0.0, "DD-r²SCAN": 0.03, "HISS": 0.01, "r²SCAN": 0.01}, "emitted_light_eV": {"DD-r²SCAN": 0.37, "HISS": 0.27}, "absorbed_light_that_frees_the_carrier_eV": {"HSE06": 2.46, "DD-r²SCAN": 3.09, "HISS": 3.22}, "doubts_on_the_cross_section": "An attractive centre often captures much faster through its hydrogen-like states.", "direct_multiphonon_cross_section_at_300_K_cm²": {"HSE06": 7.9e-15, "DD-r²SCAN": 4.2e-15, "HISS": 6.1e-15, "r²SCAN": 4.6e-15}, "its_range_among_the_hybrids_in_decades": 0.3, "in_HSE06": {"coupling_eV_per_u½Å": 0.01, "coupling_taken_at": "Au_In(+1)", "Sommerfeld_factor_at_300_K": 14.0, "coefficient_at_300_K_cm³_per_s": 2e-07, "cross_section_cm²": {"150 K": 1.8e-14, "450 K": 4.7e-15}, "its_activation_energy_near_300_K_eV": -0.03}}, "hole_capture": {"reaction": "Au_In(+1) + h⁺ → Au_In(+2)", "centre": "repulsive", "energy_released_eV": {"HSE06": 1.44, "DD-r²SCAN": 1.79, "HISS": 1.81, "r²SCAN": 0.83}, "barrier_on_the_curves_eV": {"HSE06": 0.0, "DD-r²SCAN": 0.04, "HISS": 0.02, "r²SCAN": 0.02}, "Marcus's_barrier_eV": {"HSE06": 0.0, "DD-r²SCAN": 0.03, "HISS": 0.02, "r²SCAN": 0.01}, "emitted_light_eV": {"HSE06": 0.14, "DD-r²SCAN": 0.43, "HISS": 0.33}, "absorbed_light_that_frees_the_carrier_eV": {"DD-r²SCAN": 3.15, "HISS": 3.28}, "doubts_on_the_cross_section": "The coupling along the line is very weak, as it is where symmetry forbids it, so other vibrations, or a band just past the edge, may carry the capture. The coupling was taken at a minimum beyond the stretch over which the curves follow one orbital, so it may be another orbital's. The coupling is that of one of several orbitals of nearly the same energy, so the carrier's own may differ. A point charge overstates the repulsion of so heavy or weakly screened a carrier.", "direct_multiphonon_cross_section_at_300_K_cm²": {"HSE06": 1.4e-21, "DD-r²SCAN": 5.8e-22, "HISS": 8.9e-22, "r²SCAN": 7.9e-22}, "its_range_among_the_hybrids_in_decades": 0.4, "in_HSE06": {"coupling_eV_per_u½Å": 0.0039, "coupling_taken_at": "Au_In(+2)", "Sommerfeld_factor_at_300_K": 3.1e-06, "coefficient_at_300_K_cm³_per_s": 7.1e-15, "cross_section_cm²": {"150 K": 3.2e-23, "450 K": 7.4e-21}, "its_activation_energy_near_300_K_eV": 0.12}}, "agreement_between_methods": {"the_level_lies": {"in the gap's upper half": "HSE06, DD-r²SCAN and HISS", "in the gap's lower half": "r²SCAN"}, "the_lower_barrier_on_the_curves_is": {"neither, within 0.05 eV or both too high": "HSE06, DD-r²SCAN, HISS and r²SCAN"}, "the_electron's_capture_is": {"not inverted": "HSE06 and r²SCAN", "inverted": "DD-r²SCAN and HISS"}, "the_hole's_capture_is": {"inverted": "HSE06, DD-r²SCAN and HISS", "not inverted": "r²SCAN"}, "range_of_λ_among_the_hybrids_as_percent_of_its_mean": 13}, "atoms_in_HSE06": {"orbital_that_takes_the_carrier": "By Löwdin's projections at x = 0.5 and one k-point, which can make like atoms differ, it has 32% on Au1 (mostly d), 20% on O3 (mostly p) and 20% on O4 (mostly p), and 1% on the half of the atoms that is furthest from the defect.", "bonds_and_near_distances_that_change_most_Å_from_+2_to_+1": ["O3–Au1 2.007 → 2.269", "O4–Au1 2.007 → 2.269", "In2–O3 2.304 → 2.180", "In1–O4 2.304 → 2.180", "In3–O3 2.247 → 2.134", "O4–In4 2.247 → 2.134"], "columns": "atom | place at x = 0, in Å from the defect's middle | move to x = 1, in Å | moments at x = 0 and 1, in μB | Bader charges likewise", "nearest_atoms": ["Au1 | 0.00 0.00 0.00 | 0.00 0.00 0.00 | 0.00 0.38 | 1.74 1.48", "O1 | 1.27 0.86 -1.29 | -0.02 0.04 -0.03 | 0.00 0.02 | -1.09 -1.13", "O2 | -1.27 -0.86 1.29 | 0.02 -0.04 0.03 | 0.00 0.02 | -1.09 -1.13", "O3 | -1.29 1.27 -0.86 | -0.17 0.12 -0.16 | 0.00 0.23 | -1.09 -1.17", "O4 | 1.29 -1.27 0.86 | 0.17 -0.12 0.16 | 0.00 0.23 | -1.09 -1.17", "O5 | -0.86 -1.29 -1.27 | -0.03 0.00 -0.01 | 0.00 0.02 | -1.09 -1.13", "O6 | 0.86 1.29 1.27 | 0.03 0.00 0.01 | 0.00 0.02 | -1.09 -1.13", "In1 | 2.20 -0.01 2.56 | 0.01 -0.03 0.00 | 0.00 0.00 | 1.97 1.98", "In2 | -2.20 0.01 -2.56 | -0.01 0.03 0.00 | 0.00 0.00 | 1.97 1.98", "In3 | -2.54 2.91 0.04 | -0.01 0.01 -0.03 | 0.00 0.01 | 1.98 1.97", "In4 | 2.54 -2.91 -0.04 | 0.01 -0.01 0.03 | 0.00 0.01 | 1.98 1.97", "O7 | -1.35 4.04 -1.40 | 0.00 0.09 -0.01 | 0.00 0.01 | -1.30 -1.31"]}, "curves_in_HSE06": {"columns": "x | Q in u½Å | the cell's energy in eV above its own minimum, of Au_In(+2) | of Au_In(+1). Brackets mark a point that the curve leaves out, as one charge's electrons are changing their state there or before it, and a dash one that wasn't obtained.", "points": ["-1.06 | -2.42 | 2.648 | –", "-0.83 | -1.88 | 1.441 | –", "-0.58 | -1.32 | 0.637 | –", "-0.33 | -0.74 | 0.182 | (1.445)", "0.00 | 0.00 | 0.000 | (1.069)", "0.25 | 0.57 | 0.087 | 0.571", "0.50 | 1.14 | 0.318 | 0.240", "0.75 | 1.71 | 0.657 | 0.057", "1.00 | 2.28 | 1.073 | 0.000", "1.39 | 3.16 | 1.802 | 0.120", "1.88 | 4.27 | (2.675) | 0.564", "2.43 | 5.53 | (3.418) | 1.353", "3.09 | 7.03 | – | 2.323"]}, "host_crystal": {"primitive_cell_Å": ["5.0785 5.0785 5.0785", "5.0785 -5.0785 -5.0785", "-5.0785 5.0785 -5.0785"], "supercell_matrix": [[-1, 1, 0], [-1, -1, -2], [-1, -2, -1]], "nearest_image_Å": 14.4, "means_over_directions_in_r²SCAN": {"optical_permittivity": 4.31, "static_permittivity": 10.5, "mean_longitudinal_optical_phonon_meV": 70}, "masses_of_one_band_and_valley_in_HSE06": {"electron": {"density_of_states": 0.22, "harmonic_mean": 0.22}, "hole": {"density_of_states": 5.0, "harmonic_mean": 4.4}}}, "notes_on_the_results": {"notes_with_values_in_HSE06_unless_they_name_another_method": ["Au_In(+1) is never the lowest charge (a negative U), by at least 0.10 eV: +2 and 0 are equal at 1.34 eV from the valence band's edge, though their lowest states and its own aren't all on one kind of site.", "In HSE06, DD-r²SCAN and HISS the carrier changes its orbital on the defect between the minima. The curves keep to one orbital, so barriers beyond that change are less sure."]}, "run_times": ["HSE06 relaxation and search for lower electronic states in our DFT code, 3 runs (160 atoms): 28 to 34 s each on one H100.", "HSE06 in our DFT code: both charges' relaxations, the points of both curves, and the searches for lower electronic states (160 atoms): 295 s on one H100.", "HSE06 relaxation of the perfect supercell, and band edges in the primitive cell, in our DFT code (160 atoms): 18 s on one H200.", "HSE06 electron–phonon couplings with the band edges in our DFT code (160 atoms): 249 s on one H100.", "DD-r²SCAN in our DFT code: both charges' relaxations, the points of both curves, and the searches for lower electronic states (160 atoms): 347 s on one H100.", "DD-r²SCAN relaxation of the perfect supercell, and band edges in the primitive cell, in our DFT code (160 atoms): 17 s on one H100.", "HISS in our DFT code: both charges' relaxations, the points of both curves, and the searches for lower electronic states (160 atoms): 382 s on one H100.", "HISS relaxation of the perfect supercell, and band edges in the primitive cell, in our DFT code (160 atoms): 38 s on one H200.", "r²SCAN in our DFT code: both charges' relaxations, the points of both curves, and the searches for lower electronic states (160 atoms): 1,175 s on 32 vCPUs (AMD EPYC 9755).", "r²SCAN relaxation of the perfect supercell, and band edges in the primitive cell, in our DFT code (160 atoms): 28 s on 32 vCPUs (AMD EPYC)."]}